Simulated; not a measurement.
{"property": "core-level binding energies and their shifts (XPS)", "surface": "bare Cu(111)", "species": "What this step leaves on the surface.", "step": "Further dissociation, on bare Cu(111): first WCl₅ dissociates at its bond to Cl; and in this step the fragment gives Cl to the face", "equation": "WCl₄* → WCl₃* + Cl*", "notation": "A star marks what is bound to the surface.", "molecules": ["WCl₅, tungsten pentachloride"], "structure_from": "r²SCAN+rVV10 in our DFT code relaxed it, after a search with a learned potential. In that functional the step's energy is +0.28 eV, where a negative one is downhill. That doesn't show that the step occurs, and the product may have lower forms.", "series": ["Core levels after a step on several surfaces: first WCl₅ dissociates at its bond to Cl; and in this step the fragment gives Cl to the face, changing the surface", "Core levels after a step on bare Cu(111): first MCl₅ dissociates at its bond to Cl; and in this step the fragment gives Cl to the face, changing the central atom M", "Core levels after a step on bare Cu(111): WCl₅ loses one Cl after another, the first as it arrives from the gas, changing the number of ligands already lost"], "slab": "The slab was cut from the bulk crystal, with 4 atomic layers. The lowest 2 are held at the bulk's places. Here its cell has 64 Cu, W and 5 Cl in all, on 0.88 nm², which makes 1.14 of the added species per nm².", "definition": "A binding energy is the energy that takes one electron out of that atom's core shell, with the other electrons relaxed and the nuclei held, as in the main line of an X-ray photoelectron spectrum (XPS). It counts from the Fermi level. For a shift from a gas, the clean face's work function is added. A shift is this line less the other, so that a positive one is a higher binding energy. Its initial-state part is the change in the depth of the shell's Kohn–Sham level without a hole, and its final-state part is the rest, which is negative where the hole is better screened. Satellites, multiplets and vibrations are left out.", "method": "Plane-wave PAW DFT in VASP 6.6.1, in r²SCAN, RPBE and PBEsol, all on that one structure, with a cutoff of 450 eV, real-space projectors, Gaussian smearing of 0.15 eV, a shifted 4×4 mesh, and the Coulomb kernel cut off across the vacuum. The PAW files are Cu, W_sv_GW and Cl_GW. Each energy is the difference of two self-consistent total energies, with and without the hole (ΔSCF). The hole is spherical and has no spin, and the rest of the core is frozen. The runs are spin-polarised, with a free moment. The electron goes to the Fermi level. Our own classical correction, for a charge and its mirror image with the calculated dipole, takes out the repulsion of the hole's periodic images. Where a run lost the species' moment, it was started again with a moment held at first and then freed, and the lower state is used, unless that start failed or strongly magnetised the slab. Charges are Bader's, from critic2, and count the hole's own. They're only a rough guide to a shift, since a hole makes its atom's basin swell, and the border between two atoms of one element moves easily. So a species' gain of Bader electrons overstates what the hole draws from the slab, most of all where its atom is bonded to the surface. A bond here is a distance within about 0.4 Å of the sum of two covalent radii.", "scale": "The calculation gives only differences, so each functional is made to match one measured line of each element, which no shift depends on: W 4f7/2 at 31.4 eV from the Fermi level in tungsten (as given by the X-Ray Data Booklet); Cl 2p3/2 at 207.39 eV in HCl gas (as given by Beach, 1985); Cu 2p3/2 at 932.7 eV from the Fermi level in copper (as given by the X-Ray Data Booklet).", "known_errors": "Our lab check was on faces of metals, clean and with atoms or small molecules. r²SCAN missed 19 measured shifts of the substrate's own top atoms by 0.07 eV on average, or 20% of their mean size (RPBE by 0.06 eV and PBEsol by 0.06 eV), and by 0.1 at most, and had the right sign in 15 of the 15 of 0.2 eV or more. It missed 34 binding energies by 0.20 eV on average, or 0.05% (RPBE by 0.26 eV and PBEsol by 0.27 eV), and by 0.7 at most. In a change of those from one species or surface to another it missed by 0.29 eV, or 23% of the changes' mean size. That met our own marks. It had no case like this one, with such a species on this sort of substrate, so these values' errors may be larger. A transition metal's own line in a compound is less sure: r²SCAN missed 6 measured shifts of Ti, Cr, Fe and Co between gases by 0.45 eV on average, or 18% (HSE06 by 0.30 eV). The scale of W is set in a metallic crystal, and carries over to other materials less well. On such scales r²SCAN's binding energies of gases were off from measurements by -0.1 to +0.1 eV for Sn, -1.2 to -0.3 eV for Ti, -1.1 to -0.3 eV for Cr, +0.3 to +0.4 eV for Fe and +0.2 to +0.9 eV for Co (at most 0.3%), and no other element was tested. A distance between such a line and another element's has that error too, and shifts between like compounds should be surer. On the molecules by which we chose the PAW files, r²SCAN's shifts differed on average from those of all-electron PySCF, whose whole core relaxes, by 0.07 eV for W (1%; 4 molecules; 0.03 eV in the final-state part alone), 0.09 eV for Cl (3%; 7 molecules; 0.03 eV in the final-state part alone) and 0.09 eV for Cu (16%; 3 molecules; 0.10 eV in the final-state part alone). In tests on Al, Cu or Ru, a line moved by 0.02 eV on average and 0.07 at most with the holes twice as far apart, at the same coverage (6 holes, in PBEsol); by 0.01 eV on average and 0.02 at most with a finer k-mesh (6 holes, in PBEsol); by 0.04 eV on average and 0.14 at most with a cutoff of 600 eV and exact projectors (6 holes, in r²SCAN). At the top of a tall species the holes' distance moved one by 0.11 eV. No thicker slab of a metal was tested. No shift of a surface species from a free molecule was checked against measurements, and such a one also has the error of the face's vacuum level. The lines are for this coverage, and include the field of the species in the other cells. In three PBEsol tests outside metals, a quarter of the coverage moved a line by 0.14 to 0.37 eV, or 14 to 27% of the species' change to the vacuum level. A line also depends on its structure: bonds 0.02 Å shorter moved one molecule's Hf 4f by 0.22 eV.", "substrate": {"about": "Its own lines are of a hole in a supercell of 64 atoms of the bulk crystal, at the slab's calculated lattice. The scales' crystals have lattices of their own, so even a pure metal's line can differ a little from the one that sets its scale.", "binding_energy_eV": {"Cu 2p3/2": {"r²SCAN": 932.8, "RPBE": 932.81, "PBEsol": 932.81}}, "clean_face's_work_function_eV": {"r²SCAN": 4.85, "RPBE": 4.61, "PBEsol": 4.92}, "work_function_with_the_species_in_r²SCAN_eV": 5.02}, "lines": [{"line": "W 4f7/2", "atom": "W1", "which_is": "W in Cl3W, bonded to 3 Cl, and to 4 Cu of the surface", "atoms_like_it_with_itself": 1, "bond_lengths_ang": {"Cl": [2.26, 2.26, 2.27], "surface Cu": [2.44, 2.71, 2.98, 3.0]}, "height_over_the_clean_face's_outermost_heavy_atom_ang": 2.2, "doubt": "The atom has a moment, so its measured line is split by the hole's spin, and this is only about the mean of those parts.", "binding_energy_eV": {"r²SCAN": 32.08, "RPBE": 32.07, "PBEsol": 32.12}, "shifts": [{"from": "free WF6's W bonded to 6 F", "eV": {"r²SCAN": -8.93, "RPBE": -8.49, "PBEsol": -8.13}, "initial-state_part_in_r²SCAN_eV": -4.43, "final-state_part_in_r²SCAN_eV": -4.5}], "in_r²SCAN": {"bader_charge_without_and_with_the_hole_e": [1.44, 1.07], "species'_gain_of_bader_electrons_with_the_hole": 1.2, "moment_without_and_with_the_hole_muB": [1.17, 1.41], "correction_for_the_hole's_images_already_included_eV": 0.0}}, {"line": "Cl 2p3/2", "atom": "Cl2", "which_is": "Cl, bonded to 3 Cu of the surface", "atoms_like_it_with_itself": 2, "bond_lengths_ang": {"surface Cu": [2.34, 2.36, 2.38]}, "height_over_the_clean_face's_outermost_heavy_atom_ang": 1.9, "binding_energy_eV": {"r²SCAN": 198.26, "RPBE": 198.34, "PBEsol": 198.38}, "shifts": [{"from": "free HCl's Cl bonded to H", "eV": {"r²SCAN": -4.27, "RPBE": -4.44, "PBEsol": -4.09}, "initial-state_part_in_r²SCAN_eV": 0.08, "final-state_part_in_r²SCAN_eV": -4.35}], "in_r²SCAN": {"bader_charge_without_and_with_the_hole_e": [-0.53, -0.02], "species'_gain_of_bader_electrons_with_the_hole": 0.62, "correction_for_the_hole's_images_already_included_eV": 0.0}}, {"line": "Cl 2p3/2", "atom": "Cl3", "which_is": "Cl in Cl3W, bonded to W", "atoms_like_it_with_itself": 3, "bond_lengths_ang": {"W": [2.26]}, "height_over_the_clean_face's_outermost_heavy_atom_ang": 2.9, "binding_energy_eV": {"r²SCAN": 198.66, "RPBE": 198.75, "PBEsol": 198.81}, "shifts": [{"from": "free HCl's Cl bonded to H", "eV": {"r²SCAN": -3.88, "RPBE": -4.03, "PBEsol": -3.66}, "initial-state_part_in_r²SCAN_eV": 0.5, "final-state_part_in_r²SCAN_eV": -4.38}], "in_r²SCAN": {"bader_charge_without_and_with_the_hole_e": [-0.5, 0.0], "species'_gain_of_bader_electrons_with_the_hole": 0.8, "range_of_the_like_atoms'_initial-state_shifts_from_this_one_eV": [-0.23, 0.04], "correction_for_the_hole's_images_already_included_eV": -0.01}}, {"line": "Cu 2p3/2", "atom": "Cu4", "which_is": "surface Cu bonded to 9 Cu, and to W of the species", "atoms_like_it_with_itself": 3, "bond_lengths_ang": {"Cu": "2.47 to 2.58", "species W": [2.98]}, "height_over_the_clean_face's_outermost_heavy_atom_ang": 0.1, "binding_energy_eV": {"r²SCAN": 932.59, "RPBE": 932.6, "PBEsol": 932.6}, "shifts": [{"from": "the substrate's own line", "eV": {"r²SCAN": -0.21, "RPBE": -0.21, "PBEsol": -0.21}, "initial-state_part_in_r²SCAN_eV": -0.3, "final-state_part_in_r²SCAN_eV": 0.09}], "in_r²SCAN": {"bader_charge_without_and_with_the_hole_e": [0.06, 0.56], "range_of_the_like_atoms'_initial-state_shifts_from_this_one_eV": [-0.08, 0.31], "correction_for_the_hole's_images_already_included_eV": 0.0}}, {"line": "Cu 2p3/2", "atom": "Cu5", "which_is": "surface Cu bonded to 9 Cu, and to W of the species", "atoms_like_it_with_itself": 1, "bond_lengths_ang": {"Cu": "2.44 to 2.54", "species W": [2.44]}, "height_over_the_clean_face's_outermost_heavy_atom_ang": -0.1, "binding_energy_eV": {"r²SCAN": 932.98, "RPBE": 932.97, "PBEsol": 932.95}, "shifts": [{"from": "the substrate's own line", "eV": {"r²SCAN": 0.18, "RPBE": 0.16, "PBEsol": 0.14}, "initial-state_part_in_r²SCAN_eV": 0.51, "final-state_part_in_r²SCAN_eV": -0.33}], "in_r²SCAN": {"bader_charge_without_and_with_the_hole_e": [-0.15, 0.35], "correction_for_the_hole's_images_already_included_eV": 0.0}}, {"line": "Cu 2p3/2", "atom": "Cu6", "which_is": "surface Cu bonded to 9 Cu, and to Cl of the species", "atoms_like_it_with_itself": 6, "bond_lengths_ang": {"Cu": "2.48 to 2.60", "species Cl": [2.39]}, "height_over_the_clean_face's_outermost_heavy_atom_ang": 0.0, "binding_energy_eV": {"r²SCAN": 932.58, "RPBE": 932.58, "PBEsol": 932.58}, "shifts": [{"from": "the substrate's own line", "eV": {"r²SCAN": -0.23, "RPBE": -0.23, "PBEsol": -0.23}, "initial-state_part_in_r²SCAN_eV": -0.38, "final-state_part_in_r²SCAN_eV": 0.15}], "in_r²SCAN": {"bader_charge_without_and_with_the_hole_e": [0.15, 0.65], "range_of_the_like_atoms'_initial-state_shifts_from_this_one_eV": [-0.03, 0.04], "correction_for_the_hole's_images_already_included_eV": 0.0}}], "agreement_of_the_functionals": {"shifts_whose_sign_they_agree_on": 6, "shifts_whose_sign_they_disagree_on": 0, "their_mean_span": "0.26 eV, or 9% of the shifts' mean size"}, "clean_face's_top_atoms'_binding_energies_in_r²SCAN_eV": ["Cu bonded to 9 Cu, 0.0 Å deep: 932.48", "Cu bonded to 12 Cu, 2.0 Å deep: 932.77"], "structure": {"about": "In Å, with z along the outward normal. The atoms with lines are numbered, and the rest of the species and the slab's nearest atoms follow.", "cell_ang": [[10.07, 0.0, 0.0], [-5.035, 8.721, 0.0], [0.0, 0.0, 20.0]], "atoms": ["W1 0.00 0.00 0.00", "Cl2 4.31 -0.07 -0.29", "Cl3 1.28 1.72 0.71", "Cu4 -2.00 -0.77 -2.07", "Cu5 0.47 -0.81 -2.25", "Cu6 0.46 3.54 -2.13", "Cl 0.47 5.08 -0.31", "Cl 0.98 -1.82 0.91", "Cl -2.16 -0.14 0.65", "Cu -0.84 5.74 -2.13", "Cu 1.79 5.77 -2.12", "Cu 5.54 -0.77 -2.16", "Cu 4.25 1.44 -2.11", "Cu 2.94 -0.79 -2.11", "Cu 0.47 -2.25 -4.23", "Cu 1.75 -0.06 -4.20", "Cu -0.80 1.39 -2.18", "Cu -0.80 -0.06 -4.24", "Cu 1.68 1.38 -2.07", "Cu 0.48 2.13 -4.18", "Cu -0.77 -2.97 -2.16", "Cu 1.71 -2.99 -2.17", "Cu -0.78 4.30 -4.19", "Cu 1.72 4.31 -4.19", "Cu -2.08 3.56 -2.19", "Cu -2.05 -2.24 -4.15", "Cu -3.28 1.43 -2.19", "Cu 3.01 3.57 -2.19", "Cu -3.30 -0.07 -4.17", "Cu -2.03 6.49 -4.16", "Cu 2.98 2.10 -4.16", "Cu -2.04 2.12 -4.21", "Cu 5.51 -2.24 -4.17"]}, "run_times": ["the ground state of a slab in VASP, in PBEsol and then RPBE and then r²SCAN (70 atoms): 11,345 s on 16 vCPUs (AMD EPYC).", "the ground state of a slab in VASP, in r²SCAN and then RPBE and then PBEsol (70 atoms): 9,993 s on 16 vCPUs (AMD EPYC).", "a core hole of a slab in VASP, in PBEsol and then RPBE and then r²SCAN, 6 runs (70 atoms): 5,575 to 10,587 s each on 16 vCPUs (AMD EPYC, Intel Xeon).", "a core hole of a slab in VASP, in r²SCAN and then RPBE and then PBEsol (70 atoms): 9,028 s on 16 vCPUs (AMD EPYC)."]}